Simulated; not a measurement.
{"formula": "NaLa(CO3)2", "space_group": "Pmc2_1", "property": "electronic permittivity and Born charges", "method": {"name": "HSE06 perturbation theory, with the ions held, on the structure from r²SCAN", "program": "dft", "known_error": "In our tests of HSE06 on 19 crystals without moments, the electronic permittivity was typically 2% from the measured one, and at worst 35% too low."}, "notes": ["The indices and the reflectance, at normal incidence, hold well below the gap and above the vibrations, and the polarisability is by Clausius and Mossotti's relation. A single permittivity is a mean over directions, and the single index and the reflectance follow from the mean electronic permittivity. The principal indices are listed lowest first, and the birefringence is their spread.", "Tensors have x along a and y in the plane of a and b, and a Born tensor is that of the atom at its site's listed position, with a row for each direction of the field. An element's sites are numbered in the structure's order.", "The structure's stability wasn't tested in HSE06.", "The remaining notes are on the crystal's structure and ground state.", "The gap in r²SCAN is typically 20 to 30% too narrow, by our tests."], "structure": {"cell": {"a": 5.171, "b": 6.439, "c": 7.188}, "sites": [["Na", "2a", 0, 0.0231, 0], ["La", "2b", 0.5, 0.365, 0.2986], ["C", "2a", 0, 0.4675, 0.969], ["C", "2b", 0.5, 0.0863, 0.7161], ["O", "2a", 0, 0.3557, 0.3866], ["O", "2b", 0.5, 0.2673, 0.6385], ["O", "4c", 0.2174, 0.3788, 0.0049], ["O", "4c", 0.288, 0.0081, 0.2527]], "relaxed_in": "r²SCAN", "starting_structure": "a calculated one from the Materials Project"}, "values": {"electronic_permittivity": 2.79, "refractive_index": 1.67, "principal_refractive_indices": [1.593, 1.699, 1.719], "birefringence": 0.127, "reflectance_below_the_gap": 0.063, "electronic_polarisability_Å3_per_formula_unit": 10.7, "electronic_permittivity_tensor": [[2.96, 0, 0], [0, 2.89, 0], [0, 0, 2.54]], "born_charges_e": [{"site": "Na", "mean": 1.15, "tensor": [[1.2, 0, 0], [0, 1.18, 0.06], [0, 0.01, 1.06]]}, {"site": "La", "mean": 4.1, "tensor": [[4.14, 0, 0], [0, 4.06, -0.51], [0, 0.15, 4.1]]}, {"site": "C1", "mean": 2.23, "tensor": [[3.74, 0, 0], [0, 2.03, -0.82], [0, -1.27, 0.92]]}, {"site": "C2", "mean": 2.25, "tensor": [[2.46, 0, 0], [0, 3.34, -1.37], [0, -1.31, 0.94]]}, {"site": "O1", "mean": -1.54, "tensor": [[-1.96, 0, 0], [0, -1.6, -0.45], [0, -0.73, -1.05]]}, {"site": "O2", "mean": -1.83, "tensor": [[-0.86, 0, 0], [0, -2.92, 0.85], [0, 0.73, -1.72]]}, {"site": "O3", "mean": -1.7, "tensor": [[-2.63, 0.48, -0.42], [0.36, -1.19, 0.37], [-0.43, 0.44, -1.28]]}, {"site": "O4", "mean": -1.48, "tensor": [[-1.73, 0.3, 0.18], [0.38, -1.85, -0.33], [0.21, -0.39, -0.84]]}]}, "ground_state": {"method": "r²SCAN", "program": "dft", "energy_above_hull_meV_per_atom": 0, "magnetic_order": "none"}, "run_times": {"this_property": ["HSE06 single point (20 atoms, 12 k-points): 14 s on 16 vCPUs (AMD EPYC).", "HSE06 DFPT permittivity and Born charges with their ground state (20 atoms, 12 k-points, further k-points of its own for the field's response): 42 s on 16 vCPUs (AMD EPYC).", "Together these used 15 vCPU-minutes."]}}